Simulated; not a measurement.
{"formula": "Ti2Te3", "space_group": "P2_1/m", "property": "surface energy and work function", "of": {"face": "(1 0 -2)", "termination": "Te, with Te at 1.62 Å, Ti at 1.96 Å and Ti at 2.48 Å beneath it as cut"}, "method": {"name": "r²SCAN+rVV10 on a slab", "program": "dft", "known_error": "In our r²SCAN tests on four faces of Fe and Ni, work functions were 0.25 to 1.0 eV too low, and Fe's mean surface energy matched measurement; other magnets' are untested."}, "notes": ["The slab was started in the crystal's magnetic order, and no other was tried at the face.", "The surface stress is rough: in our test on one face of a metal, it went from 0.8 to 1.9 N/m with the mesh and the thickness.", "The moments are sizes, for each element's outermost atoms, however deep those lie. Each is within a sphere whose radius is about 0.4 of its atom's shortest bond, so a change in that bond at the face changes the value by that alone.", "The cut isn't flat, but goes round some atoms.", "The cut breaks 6.9 Ti–Te (2.69 to 3.01 Å) bonds per nm², for the two new faces together.", "The slab is bare and stoichiometric. A learned potential (PET-OMat) chose its cut and starting positions, from which r²SCAN+rVV10 relaxed it. A reconstruction may have been missed, and no other thickness was tried.", "The values leave out spin–orbit coupling.", "The remaining notes are on the crystal's structure and ground state.", "r²SCAN+rVV10 can give a metal moments that are too large, or that the real one lacks, and can choose the wrong order."], "caution": "Some of these results are doubtful; see the notes after them.", "structure": {"cell": {"a": 7.032, "b": 3.835, "c": 9.749, "beta": 103.41}, "sites": [["Ti", "2e", 0.1207, 0.25, 0.1475], ["Ti", "2e", 0.2973, 0.25, 0.5034], ["Te", "2e", 0.5214, 0.25, 0.3092], ["Te", "2e", 0.7428, 0.25, 0.0073], ["Te", "2e", 0.9709, 0.25, 0.6559]], "relaxed_in": "r²SCAN+rVV10", "starting_structure": "a calculated one from the Open Quantum Materials Database", "slab": {"atoms": 30, "thickness_A": 13.2, "surface_cell": {"a": 3.84, "b": 15.14, "gamma": 90.0}}}, "values": {"surface_energy_J_per_m2": 0.53, "work_function_eV": 4.83, "tensile_surface_stress_averaged_over_directions_N_per_m": 0.2, "outer_atoms_move_out_from_slab_middle_A": {"Te": -0.62}, "moment_within_spheres_of_topmost_atoms_μB": {"Ti": 0.61}, "their_moment_within_spheres_in_the_crystal_μB": {"Ti": 0.78}}, "ground_state": {"method": "r²SCAN+rVV10", "program": "dft", "energy_above_hull_meV_per_atom": 0, "magnetic_order": "ferromagnetic", "kind_of_order_is_decided_in_this_method": false}, "notes_on_the_results": {"notes": ["Relaxing moves Te atoms by up to 1.0 Å, so the values are of a face that has rearranged, and may no longer end as it was cut.", "The remaining notes are on the crystal's structure and ground state.", "The magnetic order is undecided, since the lowest states are too close to rank with confidence."]}, "run_times": {"this_property": ["The learned potential PET-OMat, first guess at the structure, which DFT may not use (10 atoms): 9 s on 4 vCPUs (AMD EPYC).", "The learned potential PET-OMat, screening and relaxations of candidate slabs, 3 runs (at most 96 atoms): from 44 s (1 face) to 4.2 min (13 faces) on 16 vCPUs, summing to 5.8 min.", "r²SCAN+rVV10 relaxation in a fixed cell, 3 runs (spin-polarised, cell with vacuum): from 79 s (20 atoms, 40 k-points, 4 steps) to 2.7 min (30 atoms, 30 k-points, 7 steps) on 16 vCPUs (AMD EPYC), summing to 5.8 min.", "r²SCAN+rVV10 single point, 6 runs (spin-polarised): from 49 s (10 atoms, 900 k-points) to 2.2 min (30 atoms, 60 k-points, cell with vacuum) on 16 vCPUs (AMD EPYC), summing to 7.1 min.", "Together these used 5.0 vCPU-hours.", "These runs were for 3 cuts of its faces together."]}}